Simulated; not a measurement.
{"formula": "In3(PO4)2", "space_group": "I-43d", "property": "lattice thermal conductivity", "of": {"temperature_K": 300}, "method": {"name": "the phonons' Boltzmann equation with three-phonon, four-phonon and isotope scattering, and wave-like tunnelling between branches, on forces from r²SCAN", "program": "The DFT code, phono3py 4.13 and FourPhonon 1.3, with our own scripts for the force constants", "known_error": "In our tests near 300 K, some in PBEsol, crystals that were too anharmonic for this method or had imaginary modes came out at 0.3 to 4 times the measured value."}, "notes": ["Wavevectors q are in the reciprocal axes of the conventional cell.", "The remaining notes are on the crystal's structure and ground state.", "The gap in r²SCAN is typically 20 to 30% too narrow, by our tests."], "caution": "Some of these results are doubtful; see the notes after them.", "values": {"conductivity_W_per_m_K": null}, "structure": {"cell": {"a": 11.165}, "sites": [["In", "24d", 0.2558, 0, 0.25], ["P", "16c", 0.0452, 0.0452, 0.0452], ["O", "16c", 0.214, 0.214, 0.214], ["O", "48e", 0.0376, 0.3812, 0.1263]], "relaxed_in": "r²SCAN", "starting_structure": "a measured one from the Crystallography Open Database"}, "ground_state": {"method": "r²SCAN", "program": "dft", "energy_above_hull_meV_per_atom": 0, "magnetic_order": "none"}, "notes_on_the_results": {"notes": ["The conductivity isn't settled, since at 300 K the calculated widths of its phonons are on average 21.0% of their frequencies, counting none as over 100%, and we trust this perturbation theory only up to 8%. Without four-phonon scattering, whose calculated rates are unsure once they are so high, the mean width would be 10.2%. The fitted force constants give no imaginary phonon.", "The solution itself came to 0.57 W/(m K), as a mean over directions. That and the figures below may be far off, and count as no values. In our tests, crystals that were too anharmonic mostly came out at 0.4 to 0.9 times their measured conductivities, but CuI at 4 times. The force constants were fitted to the forces in 28 randomly displaced supercells, with Born charges found by perturbation theory with r²SCAN.", "The heat capacity is 2.17 MJ/(m³ K). In displacements as large as classical thermal motion's, the cubic forces are 13% of the harmonic ones. The strongest bonds set that figure, which says little of a loosely held atom. Over all the modes, most of which carry little heat, the phonons' widths are on average 21.0% of their frequencies, and would be 10.2% without four-phonon scattering. Four-phonon collisions make 30% of the scattering of those that carry the heat.", "Half of the heat is carried by phonons below 126 cm⁻¹, and nine tenths below 435, in a spectrum that reaches 1109 and whose widest gap runs from 599 to 897. Half is carried by free paths of over 0.25 nm, in modes that hold 9.6% of the heat capacity. Half is carried by phonons that are faster than 0.74 km/s, and half by those that live longer than 0.34 ps. These medians follow whichever modes still carry the heat, so more scattering can raise them.", "By frequency, in steps of 100 cm⁻¹ from zero, the shares of the heat are 40, 28, 3, 5, 15, 3, 0, 0, 0 and 4%, with 2% above 1000. By branch, counted from the lowest at each wavevector, the first 6 carry 2, 2, 2, 3, 3 and 1%, and the other 150 together 87%.", "These are the 8 modes with the largest shares of the heat on this mesh of 125 wavevectors, each with its number of equivalent wavevectors, its frequency, speed and lifetime, and their joint share: branch 9 at q = (2/5, 0, 0), ×6, 58 cm⁻¹, 4.3 km/s, 0.19 ps, 3.1%; branch 19 at q = (2/5, 1/5, 1/5), ×24, 84 cm⁻¹, 1.8 km/s, 0.32 ps, 2.8%; branch 8 at q = (1/5, 1/5, 0), ×12, 43 cm⁻¹, 2.4 km/s, 0.22 ps, 1.9%; branch 4 at q = (2/5, 1/5, 1/5), ×24, 29 cm⁻¹, 1.1 km/s, 0.32 ps, 1.4%; branch 27 at q = (2/5, 2/5, 2/5), ×8, 104 cm⁻¹, 2.8 km/s, 0.18 ps, 1.3%; branch 19 at q = (3/5, 1/5, 0), ×24, 86 cm⁻¹, 1.1 km/s, 0.34 ps, 1.1%; branch 8 at q = (2/5, 1/5, 1/5), ×24, 48 cm⁻¹, 1.6 km/s, 0.13 ps, 1.1%; branch 89 at q = (3/5, 1/5, 0), ×24, 412 cm⁻¹, 0.94 km/s, 0.61 ps, 1.1%. The modes nearest Γ also stand for the longer waves that the mesh misses, so their shares, and those of the lowest frequencies, depend on the mesh. The four-phonon rates are sampled at random, so the lifetime and share of a mode that is scattered mostly that way can be far off.", "It would be 7% higher without four-phonon scattering, the same with one isotope of each element, and the same by relaxation times. Tunnelling between modes gives 92% of it, or 0.53 W/(m K), which is left out of the shares of the heat above. In grains of 100 nm, whose walls scatter every phonon, it is 0.57 W/(m K), or 100% as much. Of the heat in those grains, tunnelling aside, half is carried below 126 cm⁻¹ and nine tenths below 435, and the lowest three branches carry 6%. Tunnelling isn't calculated again for the mean values without four-phonon scattering, with one isotope of each element and in grains, but is held at 0.53 W/(m K).", "By the fitted force constants, the lowest optical mode at Γ is 19 cm⁻¹, with 91% of its kinetic energy on In; and the lowest mode of the waves that double the cell, at N, is 21 cm⁻¹, moving the atoms mostly across the wavevector, with 87% of its kinetic energy on In and 10% on O. Under 40 cm⁻¹ the fit can be off by tens of cm⁻¹, and can hide a weak instability.", "At 300 K its phonons are strongly damped. Heat then also shifts their frequencies, which is left out, and can change the value by a third or more. The widths and the four-phonon share may be too high, and the conductivity too low, since the crystal has stiff bonds, with phonons up to 1109 cm⁻¹, and where such bonds swing, as in a molecular ion, this method can overstate four-phonon scattering.", "A separate calculation of its harmonic spectrum, by frozen waves, found no imaginary mode at its own wavevectors."]}, "run_times": {"this_property": ["Drawing of randomly displaced supercells: 4 s on 4 vCPUs (Intel Xeon).", "r²SCAN single point, 32 runs: from 22 s (260 atoms, 1 k-point) to 92 s (260 atoms, 4 k-points) on 16 vCPUs (AMD EPYC), summing to 25 min.", "r²SCAN DFPT permittivity and Born charges with their ground state (52 atoms, 3×3×3 k-mesh, further k-points of its own for the field's response): 41 s on 16 vCPUs (AMD EPYC).", "phono3py and FourPhonon, phonon Boltzmann transport with three-phonon scattering and randomly sampled four-phonon processes, after a fit of force constants to given forces (52 atoms, 125 three-phonon q-points): 4.3 min on 16 vCPUs (AMD EPYC).", "Together these used 8.0 vCPU-hours."]}}